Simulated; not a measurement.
{"formula": "Li2PbSnCl8", "space_group": "P-1", "property": "Mössbauer parameters", "of": {"nucleus": "119Sn"}, "method": {"name": "r²SCAN+rVV10", "program": "dft", "known_error": "In our tests its isomer shifts missed 27 measured ones by 0.12 mm/s on average, and its splittings were typically a quarter off, and too large for tin(II)."}, "notes": ["The parameters are for atoms at rest. Velocities are for the γ ray of 23.87 keV. The splitting has the sign of eQVzz, for the excited level's tabulated quadrupole moment Q of −132 mb (Stone, IAEA, INDC(NDS)-0833, 2021).", "The isomer shift is against CaSnO₃ or SnO₂, from the density at the nucleus by a straight line that is fitted to the measured shifts of 27 sites. How well it ranks similar crystals hasn't been tested.", "Spin–orbit coupling is left out, which can move the gradients at and beside Pb and Sn. In our tests it moved some heavy elements' by next to nothing, and Bi's in Bi₂Se₃ by over half.", "The remaining notes are on the crystal's structure and ground state.", "Without spin–orbit coupling, the gap in r²SCAN+rVV10 of a halide of Tl or Pb is typically about 10% too narrow."], "values": {"sites": {"Sn": {"isomer_shift_mm_per_s": 0.71, "quadrupole_splitting_mm_per_s": -0.89, "Vzz_1e21_V_per_m2": 10.5, "asymmetry": 0.43, "Vzz_axis": "towards a neighbouring Cl"}}}, "structure": {"cell": {"a": 6.233, "b": 6.412, "c": 8.222, "alpha": 69.7, "beta": 90.24, "gamma": 79.47}, "sites": [["Li", "2i", 0.468, 0.3359, 0.1865], ["Pb", "1a", 0, 0, 0], ["Sn", "1b", 0, 0, 0.5], ["Cl", "2i", 0.0903, 0.2707, 0.2145], ["Cl", "2i", 0.1405, 0.2166, 0.6534], ["Cl", "2i", 0.3556, 0.762, 0.531], ["Cl", "2i", 0.4264, 0.73, 0.0665]], "relaxed_in": "r²SCAN+rVV10", "starting_structure": "a calculated one from the Alexandria database"}, "ground_state": {"method": "r²SCAN+rVV10", "program": "dft", "energy_above_hull_meV_per_atom": 64, "magnetic_order": "none"}, "notes_on_the_results": {"notes": ["By Löwdin's projections, Sn's valence shell holds 1.06 s and 1.76 p electrons, of which the p orbital along the axis of Vzz holds 0.57 electrons, and the two across it 0.60 each on average. These counts move charge from anions to cations, so they compare only between sites with like neighbours, and to about 0.03 electron. In our tests an imbalance of under 0.2 electron followed the gradient poorly. In a few test crystals an s electron was worth about +3.6 mm/s of shift, and a p electron −0.4."]}, "run_times": {"this_property": ["r²SCAN+rVV10 single point with electric field gradients (12 atoms, 144 k-points): 15 s on 16 vCPUs (Intel Xeon).", "r²SCAN+rVV10 single point (12 atoms, 144 k-points): 23 s on 16 vCPUs (Intel Xeon).", "Together these used 10 vCPU-minutes."]}}